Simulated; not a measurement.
{"step": "CCCHCHC(C)CC* → CHCHCC* + CCCC*", "face": "Ru(10-15)", "about": "Part of a network of reactions for the thermal atomic layer deposition of Ru on itself. The slab was cut from the crystal at rev-vdW-DF2's lattice (a = 2.711, c = 4.276 Å), and is 7.2 Å thick, with its lowest 50% of atoms held. It has narrow (0001) terraces, between steps of both close-packed sorts. In rev-vdW-DF2's tests of this slab with Cl, CO and an adatom, a finer k-mesh than the energies' moved an energy of adsorption by up to 0.01 eV (0.6%), a wider cell (where the site was the same) by 0.01 eV (0.6%), and more held layers by 0.13 eV (7.0%), where the percentages are of those energies' mean size.", "method": "Plane-wave PAW DFT in our DFT code. rev-vdW-DF2 made the structures and vibrations, from starts that learned potentials proposed, and r²SCAN+rVV10, optB88-vdW and RPBE are single points on those structures. optB88-vdW is close kin to rev-vdW-DF2, so their agreement shows little, and RPBE has no dispersion, so it binds large fragments too weakly. A star marks what is adsorbed. Each fragment is alone in its cell on a clean face, where a film that grows is crowded and rough. Energies are electronic, with no zero-point energy unless they say so. The slab is Ru80, with its lowest 40 atoms held, in a cell of 1.35 nm² by 25 Å, with a dipole correction. Its k-mesh is 2×2 shifted for structures and 3×3 for energies, which are extrapolated from a Gaussian smearing of 0.2 eV. Each energy had a search for lower electronic states. rev-vdW-DF2's also tested for a magnet, and the other methods have spin only where it found one. Wavenumbers are with the slab held still, so by the reduced mass the stretch of a bond to one of its atoms is too low, by up to about half where that atom is much the lighter. Reactants and products are each at their lowest found, and apart, from runs that aren't among those timed here. Atoms count as bonded within 1.22 times the sum of their covalent radii plus 0.1 Å, and hollows of different stacking aren't told apart.", "search": "The learned potential PET-MAD began 18 scans and 40 guesses with the bonds half made, and refined the lowest, which it also tried at 24 other places. Another learned potential climbed from 32 copies of the lowest tops. DFT tried 3 of the lowest paths, and a lower one may exist. Moves between sites and conformers are taken to be faster than the step. One calculator jumped between all these structures, which is the likely cause of any warning on its trajectory's energy.", "known_errors": ["Against 15 barriers of small molecules on Ru, Rh, Ir and NiAl, derived from measurements (three are those of functionals that match molecular beams, one of them RPBE), the mean absolute error was 0.41 eV (46% of the mean size) in rev-vdW-DF2, 0.50 (55%) in r²SCAN+rVV10, 0.35 (39%) in optB88-vdW and 0.16 (18%) in RPBE. On average rev-vdW-DF2 put the 7 from the gas 0.56 eV (77%) too low, the 5 splittings on the surface 0.29 eV (31%) too low and the 3 recombinations 0.28 eV (22%) too high. In rev-vdW-DF2, 29 differences between them of over 0.2 eV (0.87 on average) were 58% off, and 86% had the right sign. So rev-vdW-DF2 missed our pass mark (0.2 eV and 25%, with differences under 50% off and 85% right in sign). RPBE met it. Trends between faces are barely tested. No measured case had a halogen, a precursor or a large ligand, or was on Mo or a silicide.", "A random 162 steps were searched again on PET-MAD alone, about three times as hard and from another seed. In rev-vdW-DF2 its top was over 0.1 eV lower (about 14% of a typical barrier) in 24, and that much higher in 11. Only 10 of the lower ones were converged saddles that lead to the products, and those were at most 0.5 eV lower.", "As a test of the program alone, VASP made r²SCAN+rVV10 single points on the same structures for 1099 steps of smaller fragments without spin. Its barriers differed from our DFT code's by a mean 0.004 eV (0.6% of their mean size), and by at most 0.03."], "outcome": "The top is a saddle that was converged on DFT's forces, with a negative curvature along its mode. DFT relaxations from its two sides gave the structures before and after it. Those could stop at 0.05 eV/Å, so either may be a shelf and no true minimum.", "top_above_the_reactants_eV": {"rev-vdW-DF2": 1.29, "r²SCAN+rVV10": 1.38, "optB88-vdW": 1.45, "RPBE": 1.5, "range": "0.21 eV, 15% of their mean size (0.16 eV without RPBE)"}, "reaction_energy_eV": {"rev-vdW-DF2": 0.18, "r²SCAN+rVV10": 0.12, "optB88-vdW": 0.28, "RPBE": 0.18, "range": "0.16 eV, 84% of their mean size (0.16 eV without RPBE)", "signs": "agree"}, "rates": {"about": "By transition-state theory, at kT/h over the highest in free energy of the top and the two sides, with no tunnelling, diffusion or count of equivalent paths. Where two fragments meet, a constant is per site, and is to be multiplied by both coverages. The adsorbate's atoms vibrate harmonically on a rigid slab, with imaginary modes and those under 50 cm⁻¹ raised to that, which understates the entropy of what is loosely bound.", "°C": [200, 300, 400], "forward": {"rev-vdW-DF2_zero_point_change_to_the_top_eV": -0.13, "rev-vdW-DF2_prefactor_over_the_top_at_300_°C_per_s": "1.9e+13", "log10_rate_constant_per_s": {"rev-vdW-DF2": [0.8, 3.1, 4.7], "r²SCAN+rVV10": [-0.1, 2.3, 4.0], "optB88-vdW": [-0.9, 1.7, 3.5], "RPBE": [-1.4, 1.2, 3.1], "range": [2.2, 1.9, 1.6], "range_without_RPBE": [1.7, 1.4, 1.2]}}, "backward": {"rev-vdW-DF2_zero_point_change_to_the_top_eV": -0.02, "rev-vdW-DF2_prefactor_over_the_top_at_300_°C_per_s": "7.8e+12", "log10_rate_constant_per_s": {"rev-vdW-DF2": [1.4, 3.4, 4.8], "r²SCAN+rVV10": [-0.3, 2.0, 3.7], "optB88-vdW": [0.7, 2.8, 4.4], "RPBE": [-0.9, 1.5, 3.2], "range": [2.3, 1.9, 1.6], "range_without_RPBE": [1.7, 1.4, 1.1]}}}, "in_rev-vdW-DF2": {"apart": {"CCCHCHC(C)CC*": "C to 3 Ru (×2); C to 2 Ru; C to 1 Ru (×4); C to 4 Ru", "CHCHCC*": "C to 3 Ru; C to 2 Ru (×2); C to 1 Ru", "CCCC*": "C to 4 Ru (×2); C to 2 Ru (×2)"}, "along_the_path": {"before": {"eV_against_the_top_on_the_structures_mesh": -1.25, "parting_C5–C7_Å": 1.45, "bonded": "C to 4 Ru (×3); C to 2 Ru (×3); C to 1 Ru (×2)"}, "top": {"eV_against_the_top_on_the_structures_mesh": 0.0, "parting_C5–C7_Å": 2.1, "bonded": "C to 4 Ru (×3); C to 2 Ru (×3); C to 1 Ru (×2)"}, "after": {"eV_against_the_top_on_the_structures_mesh": -0.46, "parting_C5–C7_Å": 2.8, "bonded": "C to 4 Ru (×3); C to 2 Ru (×4); C to 1 Ru"}}, "at_the_top": {"bonds_to_the_slab_Å": {"C1–Ru(s)": [2.0, 2.2, 2.21, 2.37], "C2–Ru(s)": [2.08, 2.16], "C3–Ru(s)": [2.39], "C5–Ru(s)": [2.04], "C7–Ru(s)": [2.15, 2.19], "C8–Ru(s)": [2.05, 2.07, 2.28, 2.3], "C9–Ru(s)": [2.09, 2.19], "C10–Ru(s)": [2.07, 2.17, 2.25, 2.28]}, "own_bonds_Å": {"C1–C2": 1.38, "C2–C3": 1.43, "C3–C5": 1.42, "C7–C8": 1.44, "C7–C9": 1.47, "C9–C10": 1.44}, "bader_charge_e": -2.27, "bader_charges_e": {"C1": -0.48, "C2": -0.28, "C3": -0.04, "C5": -0.19, "C7": -0.19, "C8": -0.47, "C9": -0.22, "C10": -0.52}, "work_function_eV": {"clean": 4.87, "with_it": 4.71}, "d_band_centre_of_the_bonded_atoms_when_clean_eV": -1.46, "largest_move_of_a_slab_atom_Å": 0.13, "wavenumbers_cm-1": "342i 188 225 241 275 287 297 315 341 387 401 470 488 511 523 562 637 678 722 850 903 946 1066 1071 1135 1192 1284 1437 3008 3024", "structure_Å": "C1 0.00 0.00 0.22; C2 -1.19 -0.67 0.42; C3 -2.03 -1.25 1.42; H4 -2.15 -0.72 2.37; C5 -2.50 -2.58 1.26; H6 -2.85 -3.12 2.16; C7 -0.89 -3.70 0.52; C8 0.32 -2.96 0.25; C9 -0.79 -5.16 0.48; C10 0.51 -5.72 0.18; Ru(s) -0.56 -1.63 -1.41; Ru(s) -0.81 1.09 -1.51; Ru(s) 1.68 -1.42 -0.06; Ru(s) 1.47 1.32 -0.12; Ru(s) -2.96 -0.49 -0.65; Ru(s) -2.64 -3.27 -0.65; Ru(s) -0.24 -4.34 -1.47; Ru(s) 2.01 -4.08 -0.10; Ru(s) -2.37 -5.93 -0.64; Ru(s) 0.06 -7.05 -1.48; Ru(s) 2.28 -6.75 -0.11"}}, "run_times": ["a search for a fragment's poses with the learned potential PET-MAD (90 atoms): 901 s on 16 vCPUs (AMD EPYC).", "a search for a step's saddles with the learned potential PET-MAD (90 atoms): 1,059 s on 16 vCPUs (Intel Xeon).", "rev-vdW-DF2 search for a saddle and its ends in our DFT code, with the learned potential PET-MAD choosing the steps, 2 runs (90 atoms): 698 to 1,065 s each on 16 vCPUs (AMD EPYC, Intel Xeon).", "rev-vdW-DF2 relaxation of a slab in our DFT code (80 atoms): 45 s on 16 vCPUs (AMD EPYC).", "rev-vdW-DF2 single point on a slab in our DFT code, with a search for lower electronic states, 3 runs (80 to 90 atoms): 31 to 508 s each on 16 vCPUs (AMD EPYC).", "r²SCAN+rVV10 single point on a slab in our DFT code, with a search for lower electronic states, 2 runs (80 to 90 atoms): 170 to 338 s each on 16 vCPUs (AMD EPYC, Intel Xeon).", "optB88-vdW single point on a slab in our DFT code, with a search for lower electronic states, 2 runs (80 to 90 atoms): 45 to 98 s each on 16 vCPUs (AMD EPYC).", "RPBE single point on a slab in our DFT code, with a search for lower electronic states, 2 runs (80 to 90 atoms): 39 to 57 s each on 16 vCPUs (AMD EPYC).", "searches for saddles and their ends with a learned potential, and not DFT (90 atoms): 34 s on one shared H100.", "rev-vdW-DF2 force constants of an adsorbate by finite differences in our DFT code, 2 runs (90 atoms): 1,169 to 1,641 s each on 16 vCPUs (Intel Xeon)."]}